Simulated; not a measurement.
{"series": "AlH2(iPr-amd)* → AlH(iPr-amd)* + H* (iPr-amd is N,N'-diisopropylacetamidinate, C8H17N2), on the clean faces of conductors", "what_changes": "the face", "about": "These values are gathered from the members' own records, and the series may have further members that aren't given here. A pair of members is compared in the methods that have both. The methods disagree on it if two put it in opposite orders, each by more than any stated margin, and it's otherwise too close to tell if one is within that margin. Signs are counted likewise. A percentage is null where the mean size is within the margin. Agreement between methods doesn't show that they're right.", "quantities": [{"quantity": "the reaction's energy, in eV", "methods_and_checks": ["Plane-wave PAW DFT. rev-vdW-DF2 made the structures and vibrations, from starts that learned potentials proposed, and r²SCAN+rVV10, optB88-vdW and RPBE are single points on those structures. optB88-vdW is close kin to rev-vdW-DF2, so their agreement shows little, and RPBE has no dispersion, so it binds large fragments too weakly. A star marks what is adsorbed. Each fragment is alone in its cell on a clean face, where a film that grows is crowded and rough. Energies are electronic, with no zero-point energy unless they say so. Against 9 binding energies of H, O and small molecules on Ru, Rh and Ir, derived from measurements, the mean absolute error was 0.33 eV (29% of the mean size) in rev-vdW-DF2, 0.49 (43%) in r²SCAN+rVV10, 0.33 (29%) in optB88-vdW and 0.29 (25%) in RPBE. In rev-vdW-DF2, all of them were too strong. RPBE's error is mostly that of NH₃ and two alkanes, which it binds too weakly or not at all. In rev-vdW-DF2, 7 differences between them of over 0.2 eV (0.61 on average) were 25% off, and 100% had the right sign. So rev-vdW-DF2 missed our pass mark (0.2 eV and 25%, with differences under 50% off and 85% right in sign). Trends between faces are barely tested. No measured case had a halogen, a precursor or a large ligand, or was on Mo or a compound. In all 26 whole reactions that were checked against tabulated enthalpies (of metal halides, carbonyls and RuO₄), all four methods put the way from the gaseous precursor to the film too far uphill, by a mean 1.6 to 1.9 eV a molecule (47% to 57% of the mean size). Their spread doesn't show this error, and how it's shared among the steps is unknown."], "members": [{"member": "Co(0001)", "rev-vdW-DF2": -0.11, "r²SCAN+rVV10": -0.14, "optB88-vdW": -0.09, "RPBE": 0.2}, {"member": "CoAl(110)", "rev-vdW-DF2": -0.07, "r²SCAN+rVV10": -0.05, "optB88-vdW": -0.04, "RPBE": -0.06}, {"member": "Cu(111)", "rev-vdW-DF2": -0.32, "r²SCAN+rVV10": -0.4, "optB88-vdW": -0.32, "RPBE": -0.18}, {"member": "NiAl(100)", "rev-vdW-DF2": -0.15, "r²SCAN+rVV10": -0.11, "optB88-vdW": -0.21, "RPBE": -0.25}, {"member": "NiAl(110)", "rev-vdW-DF2": -0.17, "r²SCAN+rVV10": -0.21, "optB88-vdW": -0.14, "RPBE": -0.15}, {"member": "Ni₂Al₃(10-11)", "rev-vdW-DF2": -0.5, "r²SCAN+rVV10": -0.49, "optB88-vdW": -0.5, "RPBE": -0.5}, {"member": "η₂-CuAl(001)", "rev-vdW-DF2": -0.08, "r²SCAN+rVV10": 0.17, "optB88-vdW": -0.22, "RPBE": 0.32}, {"member": "θ-CuAl₂(001)", "rev-vdW-DF2": 0.27, "r²SCAN+rVV10": 0.7, "optB88-vdW": 0.11, "RPBE": 0.12}, {"member": "θ-CuAl₂(101)", "rev-vdW-DF2": -0.33, "r²SCAN+rVV10": -0.24, "optB88-vdW": -0.33, "RPBE": -0.93}], "agreement": {"margin": 0.05, "all methods but RPBE": {"on_each_member's_sign": {"agree": 7, "disagree": 1, "too_close_to_tell": 1}, "on_each_pair's_order": {"agree": 26, "disagree": 4, "too_close_to_tell": 6}}, "all methods": {"on_each_member's_sign": {"agree": 6, "disagree": 2, "too_close_to_tell": 1}, "on_each_pair's_order": {"agree": 21, "disagree": 10, "too_close_to_tell": 5}}, "r²SCAN+rVV10 against rev-vdW-DF2": {"on_each_member's_sign": {"agree": 7, "disagree": 1, "too_close_to_tell": 1}, "on_each_pair's_order": {"agree": 29, "disagree": 0, "too_close_to_tell": 7}, "mean_difference": 0.0767, "mean_absolute_difference_as_percent_of_the_mean_size": 49.5, "mean_absolute_difference_in_changes_between_members_as_percent_of_their_mean_size": 72.3}, "optB88-vdW against rev-vdW-DF2": {"on_each_member's_sign": {"agree": 8, "disagree": 0, "too_close_to_tell": 1}, "on_each_pair's_order": {"agree": 27, "disagree": 1, "too_close_to_tell": 8}, "mean_difference": -0.0311, "mean_absolute_difference_as_percent_of_the_mean_size": 22.0, "mean_absolute_difference_in_changes_between_members_as_percent_of_their_mean_size": 32.5}, "RPBE against rev-vdW-DF2": {"on_each_member's_sign": {"agree": 7, "disagree": 2}, "on_each_pair's_order": {"agree": 25, "disagree": 4, "too_close_to_tell": 7}, "mean_difference": 0.00333, "mean_absolute_difference_as_percent_of_the_mean_size": 86.5, "mean_absolute_difference_in_changes_between_members_as_percent_of_their_mean_size": 133.6}}}, {"quantity": "the barrier, as the rise from the reactants to the highest of them, the top and the products, in eV", "methods_and_checks": ["Plane-wave PAW DFT. rev-vdW-DF2 made the structures and vibrations, from starts that learned potentials proposed, and r²SCAN+rVV10, optB88-vdW and RPBE are single points on those structures. optB88-vdW is close kin to rev-vdW-DF2, so their agreement shows little, and RPBE has no dispersion, so it binds large fragments too weakly. A star marks what is adsorbed. Each fragment is alone in its cell on a clean face, where a film that grows is crowded and rough. Energies are electronic, with no zero-point energy unless they say so. Against 15 barriers of small molecules on Ru, Rh, Ir and NiAl, derived from measurements (three are those of functionals that match molecular beams, one of them RPBE), the mean absolute error was 0.41 eV (46% of the mean size) in rev-vdW-DF2, 0.50 (55%) in r²SCAN+rVV10, 0.35 (39%) in optB88-vdW and 0.16 (18%) in RPBE. On average rev-vdW-DF2 put the 7 from the gas 0.56 eV (77%) too low, the 5 splittings on the surface 0.29 eV (31%) too low and the 3 recombinations 0.28 eV (22%) too high. In rev-vdW-DF2, 29 differences between them of over 0.2 eV (0.87 on average) were 58% off, and 86% had the right sign. So rev-vdW-DF2 missed our pass mark (0.2 eV and 25%, with differences under 50% off and 85% right in sign). RPBE met it. Trends between faces are barely tested. No measured case had a halogen, a precursor or a large ligand, or was on Mo or a silicide. In all 26 whole reactions that were checked against tabulated enthalpies (of metal halides, carbonyls and RuO₄), all four methods put the way from the gaseous precursor to the film too far uphill, by a mean 1.6 to 1.9 eV a molecule (47% to 57% of the mean size). Their spread doesn't show this error, and how it's shared among the steps is unknown."], "members": [{"member": "Co(0001)", "note": "The top changes the cell's moment by -1.8 μB in rev-vdW-DF2, but by +0.2 in r²SCAN+rVV10, so their magnetic states may differ.", "rev-vdW-DF2": 0.02, "r²SCAN+rVV10": 0.02, "optB88-vdW": 0.04, "RPBE": 0.2}, {"member": "CoAl(110)", "rev-vdW-DF2": 0.04, "r²SCAN+rVV10": 0.06, "optB88-vdW": 0.06, "RPBE": 0.04}, {"member": "Cu(111)", "rev-vdW-DF2": 0.02, "r²SCAN+rVV10": 0.0, "optB88-vdW": 0.03, "RPBE": 0.07}, {"member": "NiAl(100)", "rev-vdW-DF2": 0.57, "r²SCAN+rVV10": 0.64, "optB88-vdW": 0.57, "RPBE": 0.47}, {"member": "NiAl(110)", "rev-vdW-DF2": 0.05, "r²SCAN+rVV10": 0.05, "optB88-vdW": 0.07, "RPBE": 0.08}, {"member": "Ni₂Al₃(10-11)", "rev-vdW-DF2": 0.47, "r²SCAN+rVV10": 0.51, "optB88-vdW": 0.52, "RPBE": 0.0}, {"member": "η₂-CuAl(001)", "rev-vdW-DF2": 0.99, "r²SCAN+rVV10": 1.12, "optB88-vdW": 0.99, "RPBE": 0.91}, {"member": "θ-CuAl₂(001)", "rev-vdW-DF2": 0.58, "r²SCAN+rVV10": 0.83, "optB88-vdW": 0.53, "RPBE": 0.12}, {"member": "θ-CuAl₂(101)", "rev-vdW-DF2": 0.23, "r²SCAN+rVV10": 0.26, "optB88-vdW": 0.19, "RPBE": 0.23}], "agreement": {"margin": 0.05, "all methods but RPBE": {"on_each_member's_sign": {"agree": 5, "disagree": 0, "too_close_to_tell": 4}, "on_each_pair's_order": {"agree": 27, "disagree": 0, "too_close_to_tell": 9}}, "all methods": {"on_each_member's_sign": {"agree": 4, "disagree": 0, "too_close_to_tell": 5}, "on_each_pair's_order": {"agree": 17, "disagree": 7, "too_close_to_tell": 12}}, "r²SCAN+rVV10 against rev-vdW-DF2": {"on_each_member's_sign": {"agree": 5, "disagree": 0, "too_close_to_tell": 4}, "on_each_pair's_order": {"agree": 29, "disagree": 0, "too_close_to_tell": 7}, "mean_difference": 0.0578, "mean_absolute_difference_as_percent_of_the_mean_size": 18.9, "mean_absolute_difference_in_changes_between_members_as_percent_of_their_mean_size": 23.2}, "optB88-vdW against rev-vdW-DF2": {"on_each_member's_sign": {"agree": 5, "disagree": 0, "too_close_to_tell": 4}, "on_each_pair's_order": {"agree": 27, "disagree": 0, "too_close_to_tell": 9}, "mean_difference": 0.00333, "mean_absolute_difference_as_percent_of_the_mean_size": 7.1, "mean_absolute_difference_in_changes_between_members_as_percent_of_their_mean_size": 9.1}, "RPBE against rev-vdW-DF2": {"on_each_member's_sign": {"agree": 4, "disagree": 0, "too_close_to_tell": 5}, "on_each_pair's_order": {"agree": 19, "disagree": 6, "too_close_to_tell": 11}, "mean_difference": -0.0944, "mean_absolute_difference_as_percent_of_the_mean_size": 46.1, "mean_absolute_difference_in_changes_between_members_as_percent_of_their_mean_size": 63.5}}}]}